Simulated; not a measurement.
{"formula": "BaIn2O4", "space_group": "P2_1/c", "property": "point defect", "of": {"defect": "Fe on In's site", "site": ["In", "4e", 0.0821, 0.2433, 0.1864]}, "method": {"name": "r²SCAN supercell at one k-point, searched from several starting structures in PBEsol, corrected for its size, and set against HSE06's band edges", "program": "VASP 6.6.1, with our DFT code for the band edges and the permittivity, and pydefect 0.10.1 for the correction", "known_error": "Twenty-nine levels of Ti to Cu, nearly all in tetrahedral semiconductors, were 0.2 eV from measured ones on average, but both in gaps of over 3.5 eV were 0.8 too high; formation energies were 0.5 eV off for Schottky and Frenkel pairs, nearly all in halides, and a like calculation of neutral oxygen vacancies was 0.8 eV off."}, "notes": ["Only the nearest neighbours are listed, so longer bonds may be left out. An element's sites are numbered in the order in which the structure lists them.", "The remaining notes are on the crystal's structure and ground state.", "The gap of an oxide of Zn, Cd, In or tetravalent Sn in r²SCAN is often half the real one."], "caution": "Some of these results are doubtful; see the notes after them.", "structure": {"cell": {"a": 10.424, "b": 5.847, "c": 14.478, "beta": 110.06}, "sites": [["Ba", "4e", 0.0799, 0.2438, 0.4384], ["Ba", "4e", 0.2461, 0.7436, 0.3092], ["In", "4e", 0.0821, 0.2433, 0.1864], ["In", "4e", 0.2729, 0.7496, 0.5701], ["In", "4e", 0.3784, 0.2457, 0.6929], ["In", "4e", 0.4445, 0.2462, 0.4462], ["O", "4e", 0.0089, 0.0175, 0.2677], ["O", "4e", 0.0914, 0.6948, 0.4463], ["O", "4e", 0.1881, 0.0419, 0.6149], ["O", "4e", 0.2155, 0.5069, 0.6543], ["O", "4e", 0.2833, 0.2025, 0.8168], ["O", "4e", 0.367, 0.5755, 0.9803], ["O", "4e", 0.419, 0.0523, 0.065], ["O", "4e", 0.4614, 0.5958, 0.1917]], "relaxed_in": "r²SCAN", "starting_structure": "a calculated one from the Materials Project"}, "values": {"stable_charges": null, "transition_levels": null, "formation_energy_with_fermi_level_at_valence_band_top_eV": null, "formation_energy_with_fermi_level_in_mid_gap_eV": null}, "ground_state": {"method": "r²SCAN", "program": "our DFT code", "energy_above_hull_meV_per_atom": 20, "magnetic_order": "none"}, "notes_on_the_results": {"notes": ["Charges from +3 to −3 were calculated, in a supercell of 112 atoms whose images lie 11.7 Å apart. There, at one mean-value k-point, away from Γ, VASP relaxed 248 defect structures with PBEsol, and then, with r²SCAN, the best at each charge that the defect held. A relaxation stops, often at its first step in the second functional, once it is predicted to gain under 4 meV more in the first or 8 meV in the second, and that gain is counted. One that runs out of steps may have up to 50 meV left. The size correction (after Kumagai and Oba) uses a static permittivity of 16 to 33 by axis. Each of three sites of In had its own search through the charges. The numbers here are for the site In1, on which the defect costs least in PBEsol at a charge of −1. Of the four sites that In has, only three were calculated.", "The band edges are HSE06's, by our DFT code, 2.7 eV apart. Aligned by the mean electrostatic potential, HSE06's valence-band top lies 0.72 eV below r²SCAN's, and its conduction-band bottom 0.16 eV above r²SCAN's, whose gap is 1.83 eV with the supercell's settings. Unless it is said below, a deep level stays put while those edges move, so its depth changes by that edge's shift.", "The defect's levels aren't settled, since at a charge of +3 a run didn't finish or didn't settle.", "The study goes on without counting those runs of the defect, so none of the numbers below is settled. That leaves no calculated state at a charge of +3, though one there may be stable. It may lie far lower, so any formation energy below may be far too high, and any charge beyond those that were calculated is a guess. As the Fermi level rises through the gap, the defect's charge goes from +2 to +1, then 0. (+2/+1) lies 0.97 eV above the valence-band top and 1.74 eV below the conduction-band bottom. (+1/0) lies 1.52 eV above the valence-band top and 1.19 eV below the conduction-band bottom.", "At a charge of 0, with five unpaired electrons and 84% of the atoms' spin on one Fe, it has 6 O at 1.93 to 2.43 Å, where In had 6 O at 2.08 to 2.31 Å. At a charge of +1, with four unpaired electrons and 86% of the atoms' spin on one Fe, it has 6 O at 1.84 to 2.45 Å, where In had 6 O at 2.08 to 2.31 Å. At a charge of +2, with three unpaired electrons and 86% of the atoms' spin on one Fe, it has 6 O at 1.81 to 2.22 Å, where In had 6 O at 2.08 to 2.31 Å.", "Formation energy, not settled: 0.48 eV with the Fermi level in mid-gap (−1.84 eV at the valence-band top and 0.64 eV at the conduction-band bottom), under the conditions of growth that favour the defect most, with chemical potentials, counted from the elements at 0 K, of −0.48 eV for Fe and 0.00 eV for In, in equilibrium with solid Ba₂In₂O₅ from the Materials Project and solid Ba₂FeInO₅ (structure by analogy). Where the energy is below zero, the defect would form until it had moved the Fermi level.", "At a charge of 0 the defect can capture a hole from the valence-band top, which frees 1.52 eV. Its luminescence isn't settled, since its levels aren't, so these numbers are only for information. The atoms then move, by 2.0 amu^½ Å in mass-weighted distance, and give 0.72 eV to phonons, so the emission peaks at 0.79 eV. Of that relaxation, 0.26 eV is the correction for the cell's size, mostly for the ions' polarisation beyond it. The motion and its forces are only those within the cell. By the forces that set off that motion, the phonons' mean energy is 55 meV, and so the Huang–Rhys factor is 13. That makes the band 0.47 eV wide at half its height in the cold, and 0.53 eV at 300 K. The two states' parabolas cross 0.22 eV up, which is the classical barrier to capture without light. Any error in HSE06's gap passes into these energies.", "At a charge of +3 and −3 at least one starting structure didn't settle, or rearranged the whole cell, and is left out. Where Fe has a partly filled d or f shell, its levels are less sure, since r²SCAN misplaces such a shell.", "The levels on the other sites are only for information, and are from r²SCAN's energies, counted from HSE06's valence-band top. On In2 it costs 0.31 eV more in mid-gap, and has (+2/+1) at 0.83 eV; (+1/0) at 1.24 eV. On In4 it costs 0.51 eV more in mid-gap, and has (+2/+1) at 0.65 eV; (+1/0) at 1.19 eV, though that isn't settled. On In4 the levels aren't settled, since at a charge of +3 a run didn't finish or didn't settle. So a lower state on another site may have been missed.", "The remaining notes are on the crystal's structure and ground state.", "The crystal lies 20 meV per atom above another structure of this formula, one from OQMD in space group P2_1/m."]}, "run_times": {"this_property": ["Our DFT code, r²SCAN single point (56 atoms, 12 k-points): 59 s on 4 vCPUs (Intel Xeon Platinum 8124M).", "Our DFT code, HSE06 single point with band energies (56 atoms, 12 k-points, bands at 7 k-points): 13 min on 32 vCPUs (Intel Xeon).", "Our DFT code, r²SCAN single point with band energies (56 atoms, 30 k-points, bands at 4 k-points): 38 s on 4 vCPUs (Intel Xeon 6975P-C).", "Our DFT code, r²SCAN DFPT Γ-point phonons, permittivity and Born charges with their ground state (56 atoms, 18 k-points, further k-points of its own for the field's response): 10 min on 16 vCPUs (AMD EPYC).", "pydefect, finite-size charge corrections, 246 runs: 2 to 4 s each on 4 vCPUs, summing to 10 min.", "Its runs, timed or not, include those on the perfect crystal, and any on an element, but not those behind its hull of competing phases."]}}